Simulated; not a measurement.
{"formula": "Sr2Pd5Sn3", "space_group": "Ibam", "property": "electric field gradients and quadrupole couplings", "method": {"name": "r²SCAN", "program": "our DFT code", "known_error": "In our tests on 74 crystals, 83 quadrupole couplings of various elements lay typically 10% from the measured ones, and within 25% four times in five, though small ones can be far off."}, "notes": ["The gradients are for atoms at rest. Vzz is the tensor's principal value of largest size. A coupling is the size of eQVzz/h, for the isotope's tabulated quadrupole moment Q (Stone, IAEA, INDC(NDS)-0833, 2021). A site's number counts its element's sites in the structure's order.", "Spin–orbit coupling is left out, which can move the gradients at and beside Sn. In our tests it moved some heavy elements' by next to nothing, and Bi's in Bi₂Se₃ by over half."], "caution": "Some of these results are doubtful; see the notes after them.", "values": {"sites": {"Sr": {"Vzz_1e21_V_per_m2": -0.41, "asymmetry": 1.0, "isotope": "87Sr", "quadrupole_coupling_size_MHz": 3.04, "highest_NQR_line_MHz": 0.462}, "Pd1": {"Vzz_1e21_V_per_m2": 7.18, "asymmetry": 0.52, "Vzz_axis": "along a", "isotope": "105Pd", "quadrupole_coupling_size_MHz": 115, "highest_NQR_line_MHz": 32.8}, "Pd2": {"Vzz_1e21_V_per_m2": -4.39, "asymmetry": 0.79, "Vzz_axis": "at 74° to its shortest bond (to Sn)", "isotope": "105Pd", "quadrupole_coupling_size_MHz": 70.1, "highest_NQR_line_MHz": 19.2}, "Pd3": {"Vzz_1e21_V_per_m2": -5.11, "asymmetry": 0.84, "Vzz_axis": "along a (towards a neighbouring Sn)", "isotope": "105Pd", "quadrupole_coupling_size_MHz": 81.6, "highest_NQR_line_MHz": 22.2}, "Sn1": {"Vzz_1e21_V_per_m2": 14.3, "asymmetry": 0.24}, "Sn2": {"Vzz_1e21_V_per_m2": -5.61, "asymmetry": 0.7}}}, "structure": {"cell": {"a": 11.005, "b": 12.672, "c": 6.411}, "sites": [["Sr", "8j", 0.2322, 0.1305, 0], ["Pd", "4a", 0, 0, 0.25], ["Pd", "8g", 0, 0.2821, 0.25], ["Pd", "8j", 0.1632, 0.3958, 0], ["Sn", "4b", 0.5, 0, 0.25], ["Sn", "8j", 0.1016, 0.8588, 0]], "relaxed_in": "r²SCAN", "starting_structure": "a calculated one from the Alexandria database"}, "ground_state": {"method": "r²SCAN", "program": "our DFT code", "energy_above_hull_meV_per_atom": 28, "magnetic_order": "none"}, "notes_on_the_results": {"notes": ["By Löwdin's projections, Pd1's d orbitals hold 9.39 electrons, and dxy + dx²−y² − (dxz + dyz)/2 − dz² is −0.10, with z along the axis of Vzz; Pd2's d orbitals hold 9.40 electrons, and dxy + dx²−y² − (dxz + dyz)/2 − dz² is −0.09, with z along the axis of Vzz; Pd3's d orbitals hold 9.42 electrons, and dxy + dx²−y² − (dxz + dyz)/2 − dz² is +0.09, with z along the axis of Vzz. These counts move charge from anions to cations, so they compare only between sites with like neighbours, and to about 0.03 electron. A positive imbalance makes Vzz more positive, but uneven p orbitals, which aren't counted, often outweigh it.", "The gradient at Pd1, Pd2 and Pd3 is what is left of large parts that cancel. In our repeats of gradients over 0.3 × 10²¹ V/m² that passed our other checks, our DFT code's and VASP's sizes differed by over a quarter at 3 of 36 sites of Pd and 12 of 55 of Pt.", "At Sr, Sn1 and Sn2, a coarser mesh of k-points may change the gradient by up to a quarter, or by 0.04 × 10²¹ V/m² where it is small.", "Where the asymmetry is near 1, Vzz's sign and axis say little."]}, "run_times": {"this_property": ["Our DFT code, r²SCAN single point with electric field gradients, 2 runs (20 atoms): 39 s (256 k-points) and 51 s (500 k-points) on 16 vCPUs (Intel Xeon).", "Our DFT code, r²SCAN single point (20 atoms, 256 k-points): 67 s on 16 vCPUs (Intel Xeon).", "Together these used 42 vCPU-minutes."]}}